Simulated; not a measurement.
{"formula": "La3Zn3Si2", "space_group": "Cmcm", "property": "optical response and colour of a metal", "method": {"name": "r²SCAN", "program": "dft", "known_error": "In our tests on 21 metals, its reflectance near 633 nm missed the measured one by 4 percentage points in the median, but by 19 to 28 in copper, TiN and AuAl₂, and in an earlier test by 38 in VN."}, "notes": ["The spectrum is that of independent particles, without local fields or spin–orbit coupling. The free electrons' damping isn't calculated, but taken as 0.1 eV. The transitions between bands are smeared by 0.1 eV, and their lifetimes, which would smooth peaks and dips, are left out.", "A reflectance is a flat surface's at normal incidence, and the colour is that of its mirror reflection in daylight. They and ε are means over polarisations. The film is free-standing and has that mean ε, and the sunlight is AM1.5G. The sphere is far smaller than the wavelength, and a value for a range is a mean over photon energy.", "r²SCAN misplaces the f levels of La, so the transitions from or to them are unreliable.", "The lowest plasmon is taken as the first energy at which ε₁ rises through zero with an ε₂ under 2, or under 5 if that zero is sharp. The strongest peak of energy loss can lie far higher. Over 8 eV ε₁ often grazes zero, so the plasmon can be many eV wide, and another zero could have counted. Its energy hasn't been tested against measurement."], "values": {"unscreened_plasma_energy_of_free_electrons_eV": 2.02, "least_unscreened_plasma_energy_over_polarisations_eV": 1.62, "polarisation_of_plasmon_and_onset": "along a", "lowest_plasmon_eV": 12.91, "interband_onset_eV": null, "reflectance_percent": {"450 nm": 47, "550 nm": 48, "633 nm": 50, "650 nm": 50}, "permittivity_at_633_nm": {"ε1": 2.8, "ε2": 18}, "interband_ε2": {"0.5 eV": 48, "0.75 eV": 27, "1 eV": 24, "1.25 eV": 23, "1.5 eV": 22, "2 eV": 18, "3 eV": 11, "5 eV": 8.5}, "colour_CIELAB": {"L*": 75, "a*": 1, "b*": 2, "C*": 2}, "sunlight_absorbed_by_an_opaque_piece_percent": 49, "daylight_through_a_10_nm_film_percent": 28, "width_of_hyperbolic_range_eV": 0.0, "absorption_of_a_small_sphere_in_water_um2_per_um3": {"400 to 700 nm": 17, "700 to 1350 nm": 5.7}, "mean_interband_ε2_from_800_to_2500_nm": 27}, "structure": {"cell": {"a": 4.199, "b": 11.594, "c": 15.804}, "sites": [["La", "4c", 0, 0.0522, 0.25], ["La", "8f", 0, 0.349, 0.0916], ["Zn", "4c", 0, 0.772, 0.25], ["Zn", "8f", 0, 0.0749, 0.0528], ["Si", "8f", 0, 0.3552, 0.6164]], "relaxed_in": "r²SCAN", "starting_structure": "a calculated one from the Alexandria database"}, "ground_state": {"method": "r²SCAN", "program": "dft", "energy_above_hull_meV_per_atom": 41, "magnetic_order": "none"}, "notes_on_the_results": {"notes": ["The free electrons' plasma energy is 2.02 eV (2.5 along a, 1.6 along b and 1.8 along c). The plasmon is given for light polarised along a, where the crystal conducts best. That polarisation's ε₁ first rises through zero at 0.67 eV, but with an ε₂ of 23 that is too damped to count as a plasmon. The lowest zero that is sharp, or has little loss, is the plasmon at 12.91 eV.", "For light polarised along a, the ε₂ of the transitions between bands is already over 1 at 0.3 eV, the lowest energy that is looked at, so no onset is given. A clear window, in which it stays under 1 just above the plasmon, is looked for only where the plasmon lies under 5 eV.", "At 633 nm, depending on the polarisation, it reflects 53% along a, 47% along b and 49% along c, a contrast of 6 points.", "The absorption of a small sphere of it in water has no strong, clear peak between 0.5 and 5 eV, but rises to 58 μm² per μm³ by 5 eV. The sphere's plasmon needs ε₁ near −3.5 and a small ε₂.", "From 2.72 eV to 4.79 eV, ε₁ is negative for one polarisation and positive for another, and that is the widest of several such stretches. But to count as hyperbolic it has to be larger in size than ε₂ in both, and no such range is 0.05 eV wide. Within that stretch it comes nearest at 3.58 eV, where ε is −2.3 + 9.1i along a, 2.3 + 9.1i along b and 0.05 + 9.9i along c."]}, "run_times": {"this_property": ["r²SCAN single point with independent-particle optics (16 atoms, 225 k-points, 258 bands, k·p interpolation between the k-points): 83 s on 16 vCPUs (AMD EPYC)."]}}